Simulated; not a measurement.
{"formula": "C33H34BLiN2O6", "space_group": "P1", "property": "orbital make-up of the electronic states", "method": {"name": "r²SCAN+rVV10, with Löwdin's projections of the states", "program": "our DFT code", "known_error": "In our tests on 61 crystals, our DFT code and VASP agreed within 0.05 eV on a centre and 1 point on a share nine times in ten, but another choice of orbitals often changes a share by 10 to 60% of itself, and typically moves a centre by 0.1 eV, or by 0.3 for an early metal's d and 0.7 for a metal's p."}, "notes": ["Our DFT code projects the states on free atoms' orbitals, made orthogonal by Löwdin's method, and our own script averages over energy, so counts and shares are approximate.", "A shell's centre is the mean energy of the middle 80% of its filled states, over all its element's atoms, and its marks are the means around their 10% and 90% points. Its count includes its share of the bonds, so a formally empty shell has one too.", "What a shell has below the lowest energy that is counted, as in the 2s bands of N, O and F, is left out, so its count can be short.", "Energies are from the valence-band top, and states are counted down to −12 eV. A shell may have gaps between its marks, so its centre is a mean and needn't be a level. Weight in a distant band can pull a mark far out, and the centre too.", "The shares of the highest filled and the lowest empty state are means over any states that are degenerate with them. Those within 0.3 eV can differ, since a flatter band nearby can outweigh that state.", "The rest of the states lies in shells that aren't named, such as most elements' outer s, or in no orbital, as between the atoms. Most metals' empty p shells aren't projected on, so their neighbours' counts and shares take in part of that weight.", "The remaining notes are on the crystal's structure and ground state.", "The gap in r²SCAN+rVV10 is typically 20 to 30% too narrow, by our tests."], "values": {"filled_shells": {"B 2p": {"electrons_per_atom": 1.3, "centre_eV": -5.11, "lower_mark_eV": -9.2, "upper_mark_eV": -1.8}, "C 2p": {"electrons_per_atom": 2.8, "centre_eV": -4.5, "lower_mark_eV": -8.8, "upper_mark_eV": -0.7}, "O 2p": {"electrons_per_atom": 4.7, "centre_eV": -3.29, "lower_mark_eV": -7.4, "upper_mark_eV": -0.6}, "N 2p": {"electrons_per_atom": 2.9, "centre_eV": -4.34, "lower_mark_eV": -7.8, "upper_mark_eV": -0.5}, "H 1s": {"electrons_per_atom": 0.7, "centre_eV": -5.33, "lower_mark_eV": -9.1, "upper_mark_eV": -2.4}}, "shares_within_0.3_eV_of_the_valence_band_top_percent": {"C 2p": 62, "O 2p": 33, "H 1s": 2, "N 2p": 1, "the rest": 3}, "shares_within_0.3_eV_of_the_conduction_band_bottom_percent": {"C 2p": 78, "O 2p": 16, "H 1s": 1, "B 2p": 1, "the rest": 5}, "shares_of_the_highest_filled_state_percent": {"C 2p": 65, "O 2p": 29, "H 1s": 2, "B 2p": 1, "the rest": 3}, "shares_of_the_lowest_empty_state_percent": {"C 2p": 78, "O 2p": 15, "H 1s": 1, "B 2p": 1, "the rest": 5}}, "structure": {"cell": {"a": 6.158, "b": 11.182, "c": 11.245, "alpha": 112.15, "beta": 98.56, "gamma": 94.01}, "sites": [["Li", "1a", 0.0008, 0.0046, -0.0051], ["B", "1a", 0.3647, 0.9485, 0.1723], ["C", "1a", 0.0266, 0.0107, 0.5839], ["C", "1a", 0.0194, 0.4308, 0.1713], ["C", "1a", 0.0167, 0.462, 0.7269], ["C", "1a", 0.0407, 0.7928, 0.0859], ["C", "1a", 0.0342, 0.679, 0.9592], ["C", "1a", 0.1112, 0.8578, 0.337], ["C", "1a", 0.1834, 0.7801, 0.2074], ["C", "1a", 0.1962, 0.6421, 0.1983], ["C", "1a", 0.2304, 0.9651, 0.5718], ["C", "1a", 0.2255, 0.3917, 0.1953], ["C", "1a", 0.2106, 0.5498, 0.785], ["C", "1a", 0.2198, 0.6581, 0.9002], ["C", "1a", 0.2715, 0.8898, 0.4499], ["C", "1a", 0.2995, 0.1624, 0.3871], ["C", "1a", 0.3683, 0.3041, 0.8733], ["C", "1a", 0.3858, 0.1046, 0.9117], ["C", "1a", 0.4019, 0.6019, 0.2205], ["C", "1a", 0.4163, 0.4779, 0.2199], ["C", "1a", 0.391, 0.2886, 0.4729], ["C", "1a", 0.4064, 0.0941, 0.2863], ["C", "1a", 0.5918, 0.7043, 0.5969], ["C", "1a", 0.5993, 0.1579, 0.2739], ["C", "1a", 0.5886, 0.348, 0.4606], ["C", "1a", 0.6757, 0.0749, 0.1555], ["C", "1a", 0.6934, 0.1869, 0.839], ["C", "1a", 0.696, 0.2828, 0.3596], ["C", "1a", 0.8644, 0.9773, 0.4725], ["C", "1a", 0.8306, 0.4837, 0.7844], ["C", "1a", 0.8397, 0.5917, 0.8996], ["C", "1a", 0.9054, 0.9, 0.3495], ["C", "1a", 0.9301, 0.8189, 0.7448], ["C", "1a", 0.9581, 0.6615, 0.53], ["C", "1a", 1.0048, 0.5555, 0.1743], ["O", "1a", 0.1462, 0.91, 0.086], ["O", "1a", 0.2008, 0.1041, 0.9418], ["O", "1a", 0.3956, 0.8395, 0.211], ["O", "1a", 0.5513, 0.9601, 0.0984], ["O", "1a", 0.8274, 0.8822, 0.8288], ["O", "1a", 0.8293, 0.108, 0.1112], ["N", "1a", 0.4814, 0.1971, 0.8805], ["N", "1a", 0.8324, 0.7286, 0.6285], ["H", "1a", 0.0083, 0.3775, 0.6368], ["H", "1a", 0.1123, 0.8329, 0.7601], ["H", "1a", 0.1341, 0.6943, 0.5695], ["H", "1a", 0.1457, 0.1194, 0.3994], ["H", "1a", 0.2354, 0.2948, 0.1937], ["H", "1a", 0.2179, 0.3046, 0.9132], ["H", "1a", 0.3584, 0.9893, 0.6579], ["H", "1a", 0.3267, 0.2932, 0.7713], ["H", "1a", 0.307, 0.3423, 0.5508], ["H", "1a", 0.3567, 0.5337, 0.7407], ["H", "1a", 0.3699, 0.7278, 0.9443], ["H", "1a", 0.4311, 0.8563, 0.44], ["H", "1a", 0.4882, 0.0271, 0.9084], ["H", "1a", 0.4756, 0.3966, 0.9297], ["H", "1a", 0.5274, 0.6479, 0.6482], ["H", "1a", 0.5499, 0.6696, 0.2396], ["H", "1a", 0.5381, 0.6508, 0.4918], ["H", "1a", 0.5777, 0.4488, 0.2391], ["H", "1a", 0.5255, 0.7968, 0.6279], ["H", "1a", 0.6564, 0.4455, 0.5301], ["H", "1a", 0.6738, 0.181, 0.7383], ["H", "1a", 0.7055, 0.0131, 0.4791], ["H", "1a", 0.8128, 0.2724, 0.9021], ["H", "1a", 0.6785, 0.4162, 0.7389], ["H", "1a", 0.6939, 0.6092, 0.9443], ["H", "1a", 0.7565, 0.0999, 0.8437], ["H", "1a", 0.774, 0.8759, 0.2655], ["H", "1a", 0.8489, 0.3266, 0.3466], ["H", "1a", 0.843, 0.5853, 0.1572], ["H", "1a", 0.8706, 0.3625, 0.1497], ["H", "1a", 0.9275, 0.5562, 0.5016], ["H", "1a", 0.8699, 0.805, 0.0988], ["H", "1a", 0.9143, 0.6837, 0.4435], ["H", "1a", 0.996, 0.0707, 0.6795]], "relaxed_in": "r²SCAN+rVV10", "starting_structure": "a measured one from the Crystallography Open Database"}, "ground_state": {"method": "r²SCAN+rVV10", "program": "our DFT code", "energy_above_hull_meV_per_atom": 174, "magnetic_order": "none"}, "run_times": {"this_property": ["Our DFT code, r²SCAN+rVV10 single point with density of states (77 atoms, 36 k-points, 324-point k-mesh for the density of states): 8.8 min on 16 vCPUs (AMD EPYC)."]}}